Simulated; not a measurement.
{"series": "The resistance of grain boundaries in RuAl (CsCl type): symmetric tilt about [11-2]", "what_changes": "the tilt angle, which is 0° on (1-10). A member keeps its usual name, which may be another description of the same boundary.", "about": "These values are gathered from the members' own records, and the series may have further members that aren't given here. A pair of members is compared in the methods that have both. The methods disagree on it if two put it in opposite orders, each by more than any stated margin, and it's otherwise too close to tell if one is within that margin. Signs are counted likewise. A percentage is null where the mean size is within the margin. Agreement between methods doesn't show that they're right.", "quantities": [{"quantity": "the specific resistance at 300 K, in fΩ m²", "methods_and_checks": [{"for": ["Σ75 (7-51)[11-2] symmetric tilt boundary, at 23.1°", "Σ59 (7-13)[11-2] symmetric tilt boundary, at 85.1°", "Σ33 (714)[11-2] symmetric tilt boundary, at 117.0°", "Σ25 (534)[11-2] symmetric tilt boundary, at 156.9°"], "about": "Landauer transmission from plane-wave DFT, in r²SCAN, PBEsol and LDA, across one flat, ordered boundary that r²SCAN relaxed from potentials' proposals. The resistance leaves out the perfect crystals' ballistic one. We found no usable measurement of the resistance of a boundary or fault in such a compound. On elemental metals' clean boundaries this method missed its lab check, as in earlier studies, since real polycrystals resisted up to several times as much."}, {"for": ["Σ53 (6-41)[11-2] symmetric tilt boundary, at 27.5°", "Σ21 (4-21)[11-2] symmetric tilt boundary, at 44.4°", "Σ31 (7-32)[11-2] symmetric tilt boundary, at 52.2°", "Σ11 (113)[1-10] symmetric tilt boundary, at 63.0°", "Σ77 (8-23)[11-2] symmetric tilt boundary, at 72.6°", "Σ15 (5-12)[11-2] symmetric tilt boundary, at 78.5°", "Σ5 (210)[001] symmetric tilt boundary, at 101.5°", "Σ35 (513)[11-2] symmetric tilt boundary, at 122.9°", "Σ7 (321)[-111] symmetric tilt boundary, at 135.6°", "Σ29 (423)[11-2] symmetric tilt boundary, at 149.6°", "Σ77 (645)[11-2] symmetric tilt boundary, at 161.4°", "Σ3 (111)[1-10] symmetric tilt boundary, at 180°"], "about": "Landauer transmission from plane-wave DFT, in r²SCAN, PBEsol and LAK (the meta-GGA of Lebeda, Aschebrock and Kümmel), across one flat, ordered boundary that r²SCAN relaxed from potentials' proposals. The resistance leaves out the perfect crystals' ballistic one. We found no usable measurement of the resistance of a boundary or fault in such a compound. On elemental metals' clean boundaries this method missed its lab check, as in earlier studies, since real polycrystals resisted up to several times as much."}], "members": [{"member": "Σ75 (7-51)[11-2] symmetric tilt boundary, at 23.1°", "note": "In PBEsol and LDA: the program warned of lost moment.", "r²SCAN": 1.1, "PBEsol": 1.0, "LDA": 0.991}, {"member": "Σ53 (6-41)[11-2] symmetric tilt boundary, at 27.5°", "r²SCAN": 1.18, "PBEsol": 1.1, "LAK": 1.28}, {"member": "Σ21 (4-21)[11-2] symmetric tilt boundary, at 44.4°", "r²SCAN": 1.31, "PBEsol": 1.24, "LAK": 1.41}, {"member": "Σ31 (7-32)[11-2] symmetric tilt boundary, at 52.2°", "note": "In the transmission's longer slab r²SCAN leaves a force of 0.11 eV/Å on a relaxed atom.", "r²SCAN": 0.808, "PBEsol": 0.774, "LAK": 0.863}, {"member": "Σ11 (113)[1-10] symmetric tilt boundary, at 63.0°", "r²SCAN": 0.615, "PBEsol": 0.583, "LAK": 0.667}, {"member": "Σ77 (8-23)[11-2] symmetric tilt boundary, at 72.6°", "r²SCAN": 0.853, "PBEsol": 0.805, "LAK": 0.917}, {"member": "Σ15 (5-12)[11-2] symmetric tilt boundary, at 78.5°", "r²SCAN": 0.944, "PBEsol": 0.909, "LAK": 0.994}, {"member": "Σ59 (7-13)[11-2] symmetric tilt boundary, at 85.1°", "note": "In PBEsol and LDA: the program warned of lost moment.", "r²SCAN": 1.13, "PBEsol": 1.01, "LDA": 1.0}, {"member": "Σ5 (210)[001] symmetric tilt boundary, at 101.5°", "note": "In the transmission's longer slab r²SCAN leaves a force of 0.16 eV/Å on a relaxed atom.", "r²SCAN": 1.81, "PBEsol": 1.7, "LAK": 1.94}, {"member": "Σ33 (714)[11-2] symmetric tilt boundary, at 117.0°", "note": "In PBEsol and LDA: the program warned of lost moment.", "r²SCAN": 1.18, "PBEsol": 1.03, "LDA": 1.02}, {"member": "Σ35 (513)[11-2] symmetric tilt boundary, at 122.9°", "r²SCAN": 1.19, "PBEsol": 1.12, "LAK": 1.29}, {"member": "Σ7 (321)[-111] symmetric tilt boundary, at 135.6°", "r²SCAN": 1.12, "PBEsol": 1.07, "LAK": 1.18}, {"member": "Σ29 (423)[11-2] symmetric tilt boundary, at 149.6°", "r²SCAN": 1.07, "PBEsol": 1.01, "LAK": 1.15}, {"member": "Σ25 (534)[11-2] symmetric tilt boundary, at 156.9°", "note": "In PBEsol and LDA: the program warned of lost moment.", "r²SCAN": 1.19, "PBEsol": 1.08, "LDA": 1.08}, {"member": "Σ77 (645)[11-2] symmetric tilt boundary, at 161.4°", "r²SCAN": 1.22, "PBEsol": 1.15, "LAK": 1.31}, {"member": "Σ3 (111)[1-10] symmetric tilt boundary, at 180°", "r²SCAN": 1.5, "PBEsol": 1.49, "LAK": 1.53}], "agreement": {"margin": 0.02, "all methods": {"on_each_member's_sign": {"agree": 16, "disagree": 0}, "on_each_pair's_order": {"agree": 104, "disagree": 1, "too_close_to_tell": 15}}, "PBEsol against r²SCAN": {"on_each_member's_sign": {"agree": 16, "disagree": 0}, "on_each_pair's_order": {"agree": 105, "disagree": 1, "too_close_to_tell": 14}, "mean_difference": -0.0718, "mean_absolute_difference_as_percent_of_the_mean_size": 6.3, "mean_absolute_difference_in_changes_between_members_as_percent_of_their_mean_size": 14.7}, "LAK against r²SCAN": {"on_each_member's_sign": {"agree": 12, "disagree": 0}, "on_each_pair's_order": {"agree": 64, "disagree": 0, "too_close_to_tell": 2}, "mean_difference": 0.0759, "mean_absolute_difference_as_percent_of_the_mean_size": 6.7, "mean_absolute_difference_in_changes_between_members_as_percent_of_their_mean_size": 9.1}, "LDA against r²SCAN": {"on_each_member's_sign": {"agree": 4, "disagree": 0}, "on_each_pair's_order": {"agree": 3, "disagree": 0, "too_close_to_tell": 3}, "mean_difference": -0.127, "mean_absolute_difference_as_percent_of_the_mean_size": 11.1, "mean_absolute_difference_in_changes_between_members_as_percent_of_their_mean_size": 54.1}}}]}